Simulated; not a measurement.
{"formula": "TaPd9Sb2", "space_group": "P4/mmm", "property": "electric field gradients and quadrupole couplings", "method": {"name": "r²SCAN", "program": "dft", "known_error": "In our tests on 74 crystals, 83 quadrupole couplings of various elements lay typically 10% from the measured ones, and within 25% four times in five, though small ones can be far off."}, "notes": ["Spin–orbit coupling is left out, which can move the gradients at and beside Ta and Sb. In our tests it moved some heavy elements' by next to nothing, and Bi's in Bi₂Se₃ by over half."], "caution": "Some of these results are doubtful; see the notes after them.", "values": {"sites": null}, "structure": {"cell": {"a": 3.973, "c": 12.167}, "sites": [["Ta", "1a", 0, 0, 0], ["Pd", "1c", 0.5, 0.5, 0], ["Pd", "2e", 0, 0.5, 0.5], ["Pd", "2h", 0.5, 0.5, 0.3239], ["Pd", "4i", 0, 0.5, 0.1546], ["Sb", "2g", 0, 0, 0.3379]], "relaxed_in": "r²SCAN", "starting_structure": "a calculated one from the Alexandria database"}, "ground_state": {"method": "r²SCAN", "program": "dft", "energy_above_hull_meV_per_atom": 52, "magnetic_order": "none"}, "notes_on_the_results": {"notes": ["The gradients are for atoms at rest. Vzz is the tensor's principal value of largest size, in 10²¹ V/m², and η its asymmetry. C_Q is the size of eQVzz/h, for ¹²¹Sb, which has spin 5/2 and Q = −543 mb (Stone, IAEA, INDC(NDS)-0833, 2021). A site's number counts its element's sites in the structure's order. None is given as a value, since a gradient at Sb didn't settle.", "The gradient at Sb didn't settle, since its Vzz of about −0.47 changes by 0.26 on a coarser mesh of k-points.", "Vzz at other sites: Ta +1.33, Pd1 −9.69, Pd2 −8.44, Pd3 −9.65, Pd4 −9.91.", "At another element's site that isn't called unsure, a coarser mesh of k-points may change the gradient by up to a quarter, or by 0.04 × 10²¹ V/m² where it is small."]}, "run_times": {"this_property": ["r²SCAN single point with electric field gradients (12 atoms, 972 k-points): 27 s on 16 vCPUs (Intel Xeon).", "r²SCAN single point with electric field gradients (12 atoms, 486 k-points): 49 s on 4 vCPUs (Intel Xeon).", "Together these used 10 vCPU-minutes."]}}